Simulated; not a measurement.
{"material": "amorphous Ti₀.₇Hf₀.₃O₂ on Ge", "family": "amorphous insulators on silicon, germanium and other cubic channels", "design": {"channel": "Ge", "host": "Ti", "guest": "Hf", "share": 0.3, "nitrogen": 0}, "what": "band alignment of amorphous Ti₀.₇Hf₀.₃O₂ and Ge(001), as the mean of 10 stacks", "method": "A stack is periodic, with two abrupt interfaces on Ge(001), and has no native oxide, interlayer or hydrogen. No fixed charge is added. The insulator has just enough extra anions to take the electrons of the faces' cut bonds. The insulator was melted and quenched between the faces by the learned potential PET-MAD, with every mass set to 25 u, under restraints that keep the channel whole, its back bonds free of anions, the anions apart and the film unpolarised. Then r²SCAN relaxed it for up to about eight steps at one k-point, with the channel's inner planes held, and lined up the two sides by the potentials at their atoms. The insulator's edges are medians over 6 cells of the glass alone, which PET-MAD quenched and r²SCAN relaxed. They are from PBE0 with 1/ε∞ of exact exchange, in one snapshot of PET-MAD's zero-point and 300 K vibrations. The channel's edges are HSE06's at r²SCAN's lattice, with the valence edge raised as spin–orbit coupling raises r²SCAN's. The code is our DFT code, but for the channel's lattice and spin–orbit shift and the glass's ε∞, which are VASP's. VASP is version 6.6.1, in our patched build r9 for the channel, and our patched build r10 for the permittivity. Stacks and cells of the glass are tested by their structures, with limits of our own, and those that fail are left out of the means. A stack fails if no chain of bonds leads through its insulator, if it holds a molecule of N₂, or if it partly crystallised. A cell of the glass fails for either of the last two reasons, and also counts as partly crystallised if neighbouring cations' bond-order vectors q₆ overlap by over 0.5 on average. One with a bond between two anions is also run in r²SCAN on 2×2×2 k-points, and fails unless it has a gap of at least 0.5 eV there. Any that fail several tests are counted under only one. The method's own check against measurements was made without these tests. In 4 of the 6 cells of the glass that count, the conduction edge passes over a different number of empty levels in the snapshot than at rest, so its shift with the vibrations is partly a change of level. PET-MAD gives forces in two ways, as the gradient of its energy and by a quicker direct prediction, which needn't agree with it. The glass alone was quenched with the gradient. The stacks, and the glasses in the method's own check against measurements, were quenched with the direct forces. On average, the middles of the stacks' films are 90% as dense as the glass. In 2 of the 10 stacks that count, the potential bends inside the channel as if that had lost electrons to the film. The optical permittivity is from r²SCAN in VASP.", "check_against_measurements": {"summary": "This method failed its check, against internal photoemission from one group on 12 channels and photoemission from seven groups on silicon. Between channels, a change in the insulator's conduction edge over the channel's valence edge was 0.68 eV off (root mean square), where 0.5 was allowed and predicting no change gives 0.70. A change of insulator was 0.69 eV off for electrons, against 0.64, and 0.87 for holes, against 0.92. Without silica, both were about twice as far off as predicting no change. Against internal photoemission, the conduction edges of insulators other than silica lay 0.5 eV too low on silicon, on average, and 0.5 eV too high on germanium. Barriers for holes were 0.7 eV too high on average, and Al₂O₃'s and HfO₂'s on silicon 0.9 to 2.3 eV too high. Nine of the alloy channels weren't compared, SiGe among them. The channel's gap, which the barrier for electrons subtracts, is unchecked, as are the density, the permittivity and the bonds.", "properties": {}}, "caveats": ["The potential feels no long-range field, and it sets where the ions near the interface end up, and so the interface's dipole. Melting eight pairs again in r²SCAN moved their mean barriers by up to 0.7 eV, and the standard errors leave that out.", "A stack has a gap if r²SCAN gives it over 0.3 eV at its one k-point. The others are averaged in, and the mean is unsound if they are the majority.", "By our own rule, a cell is partly crystallised if its cations' strongest Bragg peak is over half a perfect crystal's. Glassy ones have 0.15 to 0.4 of it, and some lie between.", "The hybrid's gaps of these glasses can miss those of real films by about 2 eV either way. Silica's is 9.9 eV against a measured 8.9 (Afanas'ev and Stesmans, 2000)."], "percent_of_stacks_with_a_gap": 90.0, "channel_gap_ev": 0.618, "values": {"electron_barrier_ev": 1.364, "hole_barrier_ev": 2.989, "insulator_gap_ev": 4.971, "density_g_cm3": 4.977, "optical_permittivity": 4.516}, "standard_errors_of_sampling": {"electron_barrier_ev": 0.115, "hole_barrier_ev": 0.125, "insulator_gap_ev": 0.092, "density_g_cm3": 0.068, "optical_permittivity": 0.079}, "standard_deviation_between_stacks_ev": 0.346, "with_the_glass_edges_from": {"r2scan": {"electron_barrier_ev": 0.55, "hole_barrier_ev": 2.235}, "hse06": {"electron_barrier_ev": 1.083, "hole_barrier_ev": 2.884}, "dielectric_dependent_pbe0_at_rest": {"electron_barrier_ev": 1.334, "hole_barrier_ev": 3.133}}, "tests_of_the_structures": {"stacks": {"calculated": 10, "passed": 10}, "cells_of_the_glass": {"calculated": 6, "passed": 6}}, "definitions": "The barrier for holes is the channel's valence edge less the insulator's, and that for electrons is the insulator's conduction edge less the channel's. By our own rule, the glass's valence edge passes over one filled level for every 20 anions, which in oxides usually puts it 0.2 to 0.7 eV under the highest, and with nitrogen can put it further. Its conduction edge passes over up to as many empty levels that are spread over fewer than ten atoms.", "run_times": ["r²SCAN and HSE06 on the channel's crystal in our DFT code (8 atoms): 44 s on 16 vCPUs (Intel Xeon).", "melt and quench of the insulator on the channel with PET-MAD, 10 runs (233 atoms): 431 to 1,116 s each on 16 vCPUs (AMD EPYC, Intel Xeon).", "r²SCAN relaxation of the stack in our DFT code, 10 runs (233 atoms): 306 to 516 s each on 16 vCPUs (AMD EPYC, Intel Xeon).", "melt, quench and vibrations of the glass with PET-MAD, on its energy's gradient, 6 runs (102 atoms): 4,078 to 4,319 s each on 4 vCPUs (AMD EPYC).", "r²SCAN relaxation of the glass in our DFT code, 6 runs (102 atoms): 180 to 432 s each on 16 vCPUs (AMD EPYC).", "levels of the glass in our DFT code, once with HSE06 and twice with dielectric-dependent PBE0, 6 runs (102 atoms): 377 to 1,117 s each on 16 vCPUs (AMD EPYC, Intel Xeon)."]}